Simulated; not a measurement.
{"material": "amorphous SiO₂/largely crystalline HfO₂ with an oxide layer of 50% Ca and 50% Pr", "family": "dipole layers between amorphous silica and largely crystalline hafnia", "design": {"dopant": "Pr", "codopant": "Ca", "share": 50}, "added_cations_1e14_per_cm2": {"Ca": 3.63, "Pr": 3.63}, "method": "Learned potentials made this structure. NEP89 quenched the two films, and PET-MAD relaxed them, and then, with every mass set to 25 u, melted the middle of the stack at 5000 K, held it at 3200 K for 4.5 ps, cooled it to 1400 K in 9 ps and then to 100 K, and relaxed it. r²SCAN in our DFT code at 500 eV (PAW, Γ point, dipole correction) then relaxed it for up to 12 steps, towards 0.12 eV/Å. Atoms tagged 0 stayed where the potentials put them, and those tagged 2 moved as one body. The undoped stacks' and crystalline oxides' values were calculated beforehand in our DFT code, with the same PAW files. A threshold shift is the vacuum step of a blank, which is the same stack with a layer of HfO₂, less this stack's. The learned potential is poor for open 4f shells, so it melted La in place of Pr, and only the DFT relaxation tells the two apart. There Pr is trivalent, with its 4f electrons held in the core, so their levels are left out of the gap.", "check_against_measurements": "This method missed its check: for six elements, differences between mean shifts were 0.32 V off, where 0.25 was allowed and predicting no change gives 0.44. That supports a large change's direction, and not its size. The other quantities are unchecked. No measured shift was compared for Ca. No measured shift was compared for Pr.", "limits": "There is no silicon channel, gate metal or fixed charge, and the layer was put at the interface by hand. The potentials have no explicit long-range electrostatics. PET-MAD's energies favour large dipoles more than r²SCAN's do, so it probably exaggerates differences between layers. The slab's free faces can set its gap. The melt's height is fixed by an assumed volume for each oxide, which the added thickness mostly repeats.", "note": "This is one small glass. Its step scatters from glass to glass by 0.6 to 1.2 V, depending on the layer, so only the mean of many is a prediction. A state's shares are as our DFT code divides it among the atoms, and another division would give other shares.", "caution": "Some of these results are doubtful; see the notes after them.", "zero_of_the_shifts": "The blank only adds HfO₂ to HfO₂, which should shift nothing, yet its vacuum step lies 0.26 ± 0.05 V from that of the stack with no layer, for an unknown cause. So the zero of these shifts is unsure by about that much, and those from the blank were mostly more negative than the measured ones.", "threshold_shift_of_all_cells_V": {"mean": -0.807, "standard_error": 0.086, "cells": 125, "mean_from_the_stack_with_no_layer": -0.549}, "r2SCAN": {"vacuum_step_hafnia_less_silica_eV": 1.18, "slab_gap_eV": 3.13, "highest_filled_state_shares": {"O": 0.95, "Si": 0.0, "Hf": 0.04, "Ca": 0.0, "Pr": 0.0}, "lowest_empty_state_shares": {"O": 0.69, "Si": 0.21, "Hf": 0.0, "Ca": 0.1, "Pr": 0.0}, "threshold_shift_V": -3.076, "largest_force_left_eV_per_angstrom": 0.062, "dopants": {"Ca": {"effective_coordination_number": 4.38, "oxygen_bond_angstrom": 2.286, "share_of_its_oxygens_on_Si": 0.58, "share_of_its_oxygens_on_Hf": 0.47}, "Pr": {"effective_coordination_number": 5.06, "oxygen_bond_angstrom": 2.372, "share_of_its_oxygens_on_Si": 0.37, "share_of_its_oxygens_on_Hf": 0.68}}, "Si_O_Si_bridges": 43, "oxygens_on_one_Si": 10, "O_O_bonds": 0}, "structure_from_the_learned_potentials": {"cell_angstrom": [10.5, 10.5, 29.0], "elements": "O O O O Si Si O Si Si Si Si O O Si O O O O Si O O O Si O O O Si Si O Si Si Si Si O O O O Si O O O Si O Si O O O O Si O O O O O O Si Si O Si O O O O O Si O O O O Si O O Hf O O O O O O O O O O O O O O Hf O Hf O Hf O O Hf O O O O O Hf Hf O Hf O O O O O Hf O Hf Hf Hf O Hf O Hf O Hf O O O O O O Hf Hf Hf O Hf O O O Hf Hf Hf O O O O Hf Hf O Ca O O O O Pr O Ca O Pr Pr O Pr O Ca Ca O O", "tags": "111001101011111101001001001001000101011101111011100000110100111010100101112111121122211222112212121121212222222112221212121211122212112121121112111111111111111111", "positions_angstrom": [[1.362, 3.159, 10.347], [2.257, 7.278, 12.909], [1.725, 4.071, 14.184], [1.158, 9.436, 7.259], [10.282, 9.322, 8.066], [6.571, 7.349, 12.002], [4.35, 3.46, 14.208], [3.871, 9.848, 6.574], [1.381, 3.402, 15.666], [7.702, 5.45, 6.525], [3.754, 0.267, 9.465], [3.681, 6.88, 10.566], [1.28, 5.785, 10.942], [1.008, 8.247, 13.55], [4.608, 9.98, 10.601], [6.874, 1.308, 10.096], [6.388, 6.367, 6.326], [0.427, 1.039, 11.599], [8.786, 3.986, 8.918], [4.925, 8.612, 6.404], [10.211, 4.702, 9.107], [4.45, 1.598, 8.895], [5.206, 7.167, 7.087], [8.719, 10.305, 11.555], [5.641, 7.363, 8.652], [8.546, 9.056, 5.486], [5.628, 9.542, 11.752], [4.771, 2.083, 7.382], [7.656, 3.997, 5.791], [1.147, 4.65, 9.792], [1.164, 9.407, 5.648], [3.706, 4.853, 7.982], [9.131, 0.048, 5.889], [4.829, 4.919, 9.136], [3.899, 6.18, 7.046], [8.139, 3.607, 10.298], [9.299, 10.493, 7.518], [7.022, 2.611, 11.018], [6.3, 0.134, 12.703], [5.238, 8.201, 12.644], [9.624, 7.906, 7.605], [10.3, 10.087, 11.283], [3.364, 4.964, 12.328], [7.905, 0.628, 12.787], [6.847, 8.654, 10.993], [0.422, 7.996, 5.24], [2.415, 0.737, 10.198], [6.147, 6.151, 11.012], [5.057, 6.349, 9.848], [3.931, 3.467, 7.15], [6.352, 2.299, 7.25], [4.395, 0.877, 6.339], [0.125, 0.099, 5.182], [2.744, 9.601, 5.389], [8.527, 0.185, 14.148], [1.762, 1.853, 11.184], [9.46, 7.758, 5.969], [10.353, 7.401, 14.259], [7.792, 2.586, 6.596], [8.871, 6.288, 5.749], [7.886, 2.19, 12.413], [5.763, 3.385, 11.532], [1.711, 9.19, 14.643], [8.246, 1.367, 5.606], [3.043, 3.675, 13.3], [8.867, 2.793, 7.807], [2.679, 2.322, 12.421], [2.251, 5.004, 8.681], [7.91, 5.144, 8.131], [2.638, 6.266, 11.696], [3.472, 9.816, 8.162], [10.268, 9.58, 9.669], [4.483, 4.44, 16.216], [3.427, 7.812, 18.222], [1.589, 9.463, 23.815], [3.366, 4.272, 18.217], [4.974, 9.196, 15.498], [6.072, 0.56, 17.922], [5.858, 5.997, 19.942], [6.832, 5.965, 23.818], [3.313, 9.505, 20.194], [3.423, 2.415, 20.178], [1.904, 7.713, 21.998], [9.647, 9.468, 23.766], [9.643, 5.972, 23.773], [8.563, 9.565, 20.038], [0.536, 5.704, 19.363], [5.684, 0.716, 23.387], [4.434, 4.223, 21.805], [8.276, 5.969, 22.296], [5.841, 2.538, 19.523], [4.815, 7.759, 19.702], [4.434, 0.716, 21.8], [7.159, 4.218, 22.002], [7.316, 6.01, 18.39], [7.158, 0.717, 22.002], [3.284, 6.014, 20.106], [4.39, 5.975, 23.763], [0.936, 7.747, 17.898], [8.434, 4.133, 18.168], [5.688, 4.217, 23.39], [4.712, 0.715, 19.649], [7.158, 7.717, 22.005], [4.684, 4.26, 19.707], [1.907, 0.716, 21.998], [9.686, 0.717, 21.812], [9.646, 2.467, 23.767], [6.833, 9.467, 23.818], [1.904, 4.219, 21.992], [3.022, 9.465, 22.282], [4.391, 9.468, 23.755], [9.894, 0.76, 19.629], [2.055, 9.406, 18.594], [0.441, 0.715, 23.393], [9.685, 4.219, 21.813], [5.683, 7.716, 23.391], [6.224, 7.776, 18.059], [0.442, 4.216, 23.394], [8.567, 5.924, 20.181], [0.439, 7.714, 23.396], [0.604, 9.35, 19.994], [1.588, 5.962, 23.816], [5.845, 9.505, 19.919], [1.588, 2.469, 23.809], [3.441, 0.446, 18.047], [0.448, 2.531, 19.649], [7.095, 2.502, 17.962], [3.024, 5.967, 22.285], [8.274, 9.467, 22.294], [4.391, 2.468, 23.754], [9.704, 4.075, 19.743], [6.832, 2.467, 23.814], [0.749, 0.371, 17.99], [5.826, 4.622, 17.848], [8.276, 2.467, 22.293], [10.087, 7.56, 19.718], [3.023, 2.468, 22.28], [7.84, 6.104, 16.364], [8.494, 2.41, 20.214], [9.686, 7.714, 21.812], [3.019, 5.904, 16.33], [2.305, 6.044, 18.229], [7.388, 9.502, 18.354], [4.433, 7.715, 21.802], [7.707, 10.092, 9.428], [8.158, 9.303, 16.503], [0.841, 4.494, 16.778], [2.85, 2.813, 16.165], [7.464, 6.774, 13.139], [10.02, 6.402, 16.27], [0.31, 2.221, 15.552], [6.209, 4.525, 13.329], [5.299, 5.86, 15.045], [6.837, 7.888, 15.261], [4.598, 0.81, 15.908], [5.989, 2.668, 16.284], [10.04, 0.132, 15.886], [8.615, 0.998, 18.008], [2.12, 2.339, 18.293], [3.57, 7.563, 14.968], [8.801, 7.556, 18.28], [0.476, 8.956, 12.157]]}, "structure_after_r2SCAN": {"cell_angstrom": [10.5, 10.5, 29.0], "elements": "O O O O Si Si O Si Si Si Si O O Si O O O O Si O O O Si O O O Si Si O Si Si Si Si O O O O Si O O O Si O Si O O O O Si O O O O O O Si Si O Si O O O O O Si O O O O Si O O Hf O O O O O O O O O O O O O O Hf O Hf O Hf O O Hf O O O O O Hf Hf O Hf O O O O O Hf O Hf Hf Hf O Hf O Hf O Hf O O O O O O Hf Hf Hf O Hf O O O Hf Hf Hf O O O O Hf Hf O Ca O O O O Pr O Ca O Pr Pr O Pr O Ca Ca O O", "tags": "111001101011111101001001001001000101011101111011100000110100111010100101112111121122211222112212121121212222222112221212121211122212112121121112111111111111111111", "positions_angstrom": [[1.46, 3.027, 10.246], [2.376, 7.237, 12.844], [1.989, 3.879, 14.216], [1.158, 9.436, 7.259], [10.282, 9.322, 8.066], [6.678, 7.226, 11.964], [4.615, 3.272, 14.137], [3.871, 9.848, 6.574], [1.689, 3.13, 15.667], [7.702, 5.45, 6.525], [3.851, 0.218, 9.478], [3.733, 6.772, 10.546], [1.362, 5.616, 11.003], [1.037, 8.045, 13.492], [4.809, 9.917, 10.525], [6.92, 1.316, 10.091], [6.388, 6.367, 6.326], [0.538, 0.984, 11.626], [8.786, 3.986, 8.918], [4.925, 8.612, 6.404], [10.24, 4.642, 9.126], [4.45, 1.598, 8.895], [5.206, 7.167, 7.087], [8.791, 10.35, 11.584], [5.641, 7.363, 8.652], [8.546, 9.056, 5.486], [5.76, 9.437, 11.741], [4.771, 2.083, 7.382], [7.656, 3.997, 5.791], [1.186, 4.55, 9.799], [1.164, 9.407, 5.648], [3.706, 4.853, 7.982], [9.131, 0.048, 5.889], [4.878, 4.89, 9.08], [3.899, 6.18, 7.046], [8.184, 3.587, 10.31], [9.299, 10.493, 7.518], [7.043, 2.608, 11.02], [6.387, 0.044, 12.714], [5.317, 8.069, 12.544], [9.624, 7.906, 7.605], [10.36, 10.053, 11.316], [3.504, 4.907, 12.377], [7.973, 0.613, 12.849], [7.026, 8.583, 11.026], [0.422, 7.996, 5.24], [2.523, 0.595, 10.267], [6.294, 6.109, 10.882], [5.119, 6.298, 9.828], [3.931, 3.467, 7.15], [6.352, 2.299, 7.25], [4.395, 0.877, 6.339], [0.125, 0.099, 5.182], [2.744, 9.601, 5.389], [8.633, 0.235, 14.204], [1.877, 1.777, 11.174], [9.46, 7.758, 5.969], [10.471, 7.019, 14.069], [7.792, 2.586, 6.596], [8.871, 6.288, 5.749], [7.867, 2.18, 12.452], [5.829, 3.439, 11.538], [1.606, 8.989, 14.664], [8.246, 1.367, 5.606], [3.29, 3.552, 13.284], [8.867, 2.793, 7.807], [2.86, 2.265, 12.337], [2.251, 5.004, 8.681], [7.91, 5.144, 8.131], [2.734, 6.146, 11.701], [3.472, 9.816, 8.162], [10.28, 9.578, 9.671], [4.819, 4.086, 16.179], [3.826, 7.399, 18.156], [2.081, 9.038, 23.729], [3.784, 3.87, 18.123], [5.204, 8.832, 15.349], [6.477, 0.168, 17.789], [6.306, 5.599, 19.841], [7.323, 5.539, 23.731], [3.79, 9.102, 20.094], [3.889, 1.996, 20.078], [2.395, 7.287, 21.912], [10.138, 9.042, 23.679], [10.135, 5.547, 23.686], [9.044, 9.122, 19.926], [0.979, 5.324, 19.368], [6.176, 0.29, 23.3], [4.926, 3.797, 21.719], [8.768, 5.543, 22.21], [6.295, 2.13, 19.422], [5.252, 7.355, 19.6], [4.925, 0.29, 21.714], [7.651, 3.792, 21.916], [7.755, 5.582, 18.306], [7.65, 0.291, 21.915], [3.747, 5.583, 20.019], [4.881, 5.55, 23.677], [1.335, 7.341, 17.83], [8.835, 3.707, 18.112], [6.18, 3.791, 23.303], [5.16, 0.306, 19.571], [7.65, 7.292, 21.918], [5.122, 3.862, 19.623], [2.399, 0.29, 21.912], [10.178, 0.291, 21.725], [10.137, 2.041, 23.68], [7.324, 9.042, 23.732], [2.396, 3.794, 21.906], [3.513, 9.039, 22.196], [4.882, 9.042, 23.669], [10.326, 0.373, 19.552], [2.468, 8.999, 18.527], [0.933, 0.289, 23.306], [10.177, 3.794, 21.726], [6.175, 7.291, 23.304], [6.641, 7.371, 17.926], [0.934, 3.79, 23.307], [9.011, 5.51, 20.088], [0.931, 7.288, 23.31], [1.078, 8.947, 19.942], [2.08, 5.536, 23.73], [6.321, 9.097, 19.796], [2.08, 2.043, 23.723], [3.847, 0.053, 17.972], [0.896, 2.129, 19.555], [7.483, 2.127, 17.83], [3.516, 5.541, 22.198], [8.766, 9.041, 22.208], [4.883, 2.042, 23.668], [10.156, 3.675, 19.658], [7.324, 2.041, 23.727], [1.139, -0.048, 17.889], [6.243, 4.195, 17.767], [8.768, 2.041, 22.206], [10.506, 7.179, 19.643], [3.515, 2.043, 22.194], [8.248, 5.655, 16.269], [8.973, 1.985, 20.132], [10.178, 7.288, 21.726], [3.357, 5.536, 16.257], [2.684, 5.63, 18.186], [7.837, 9.098, 18.262], [4.925, 7.29, 21.716], [7.772, 10.079, 9.49], [8.591, 8.863, 16.389], [1.21, 4.218, 16.82], [3.156, 2.456, 16.073], [7.555, 6.609, 13.087], [10.407, 6.164, 16.203], [0.577, 2.007, 15.517], [6.624, 4.23, 13.467], [5.639, 5.553, 15.061], [7.103, 7.472, 15.312], [4.951, 0.462, 15.92], [6.363, 2.318, 16.131], [10.32, -0.103, 15.835], [9.002, 0.581, 17.933], [2.548, 1.927, 18.228], [3.8, 7.218, 14.905], [9.211, 7.14, 18.185], [0.481, 8.864, 12.154]]}, "notes_on_the_results": {"known_limit": "Where our DFT code holds a lanthanide's 4f shell in the core, it uses pslibrary's PAW files with an added f projector. That projector was set by agreement with VASP, so a repeat in VASP isn't wholly independent. "}, "run_times": ["melt and quench of 2 cells with the learned potential PET-MAD, 64 runs (162 atoms): 2,072 to 5,404 s each on 4 vCPUs (AMD EPYC, Intel Xeon).", "r²SCAN relaxation in our DFT code, 126 runs (162 atoms): 146 to 1,388 s each on 16 vCPUs (AMD EPYC, Intel Xeon).", "HSE06 single point in our DFT code, 4 runs (162 atoms): 453 to 1,267 s each on 16 vCPUs (AMD EPYC, Intel Xeon)."]}